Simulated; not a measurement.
{"formula": "Tl3Tb2SbSe6", "space_group": "C2/m", "property": "refractive index and optical absorption", "method": {"name": "r²SCAN+rVV10 by independent particles, moved to HSE06's gap, without excitons, local fields, phonons or spin–orbit coupling", "program": "our DFT code", "known_error": "We have no test with 4f electrons held in the core, and in our tests on 54 other crystals with direct gaps over 1.2 eV, it missed the refractive index measured below the gap by 3% on average."}, "notes": ["If p, d or f levels of Tl and Sb form a band edge, spin–orbit coupling mixes them, which can shrink the spread between polarisations. The 4f electrons of Tb are held in the core, so every transition from or to them is missing, and the real crystal can absorb light below these onsets.", "The onsets share the error of HSE06's gap. In our tests on six semiconductors with 4f electrons in the core, HSE06's gap was narrower than the measured one, mostly an edge of absorption, by 0.35 eV on average and by up to 0.6.", "Coordinates of k are in the reciprocal axes of the conventional cell.", "The remaining notes are on the crystal's structure and ground state.", "Tb is calculated as trivalent, with its 4f electrons held in the core, so their moment and levels are left out. Its PAW file is pslibrary's, regenerated with an added f projector that was set by agreement with VASP.", "Without spin–orbit coupling, a narrow gap in r²SCAN+rVV10 of a compound of Sb, Te, Hg or Tl can be too wide as well as too narrow.", "With spin–orbit coupling a gap in r²SCAN+rVV10 is usually too narrow, so it needn't be nearer the real one than the gap without.", "The ground state's values with spin–orbit coupling are our DFT code's without it, plus the changes that VASP finds in r²SCAN, since our DFT code can't add it with our PAW files that hold 4f electrons in the core."], "caution": "Some of these results are doubtful; see the notes after them.", "values": {"refractive_index_at_long_wavelengths": 3.19, "electronic_permittivity": 10.2, "refractive_index_at_589_nm": 4.08, "refractive_index_at_589_nm_by_polarisation": {"at 50° from a": 3.92, "along b": 4.04, "at 33° from c": 4.29}, "birefringence_at_long_wavelengths": 0.056, "birefringence_at_589_nm": 0.37, "abbe_number": null, "onset_of_direct_absorption_at_1_per_μm_eV": 1.8, "onset_above_band_gap_eV": 0.77, "onset_of_direct_absorption_at_10_per_μm_eV": 2.12, "direct_absorption_at_589_nm_per_μm": 9.5, "efficiency_of_an_ideal_solar_cell_0.5_μm_thick_by_direct_absorption_percent": 13.3}, "structure": {"cell": {"a": 7.2, "b": 12.478, "c": 7.998, "beta": 107.46}, "sites": [["Tl", "2a", 0, 0, 0], ["Tl", "4g", 0, 0.3318, 0], ["Tb", "4h", 0, 0.1666, 0.5], ["Sb", "2d", 0, 0.5, 0.5], ["Se", "4i", 0.2361, 0, 0.7087], ["Se", "8j", 0.2357, 0.3333, 0.707]], "relaxed_in": "r²SCAN+rVV10", "starting_structure": "a calculated one from the Alexandria database"}, "ground_state": {"method": "r²SCAN+rVV10", "program": "our DFT code", "energy_above_hull_meV_per_atom": 3, "magnetic_order_without_4f_moments": "none"}, "notes_on_the_results": {"notes": ["Every transition is moved up by 0.25 eV, which makes the least direct gap 1.70 eV, as in HSE06. The band gap in HSE06 is 1.03 eV, and without phonons nothing is absorbed between the two.", "The transition across r²SCAN+rVV10's least direct gap, at the zone-boundary point k = (0, 1, 0), is allowed: its Kane energy 2|p|²/m is 2.18 eV, as a mean over polarisations.", "Some polarisation reaches 1 per μm at 1.71 eV, and at 1.95 eV all of them do, a spread of 0.23 eV. The first polarisation lies at 7° from a and the last nearly perpendicular to the ab plane, 90° apart.", "Up to 9 eV, the mean ε₂, smoothed by 0.1 eV, has a peak of 16 at 4.3 eV.", "Light of 589 nm lies above the direct gap, so the index there is the real part of a complex one, which we haven't tested and which can change fast with the wavelength. The mean index doesn't rise from 656 nm to 486, where it is 3.89 and 3.88, so it has no Abbe number.", "Sunlight (AM1.5G) offers 46.7 mA/cm² above the band gap of 1.03 eV, of which a film 500 nm thick on a mirror, with no reflection at its front, absorbs 20.1 by direct transitions. With only the radiative loss of a perfect absorber with that gap, a film's efficiency would be 13.3%. With so indirect a gap a real film also absorbs with a phonon's help, as silicon does, and could be far more efficient.", "Spin–orbit coupling, which is left out, narrows the least direct gap by an estimated 0.12 eV, and may move the onsets by as much.", "The remaining notes are on the crystal's structure and ground state.", "The ground state's band edges weren't searched for again with spin–orbit coupling, so its gap with that may be too wide."]}, "run_times": {"this_property": ["Our DFT code, HSE06 single point with band energies (12 atoms, 48 k-points, bands at 2 k-points): 4.2 min on 16 vCPUs (Intel Xeon).", "Our DFT code, r²SCAN+rVV10 single point with independent-particle optics (12 atoms, 100 k-points, 157 bands, k·p interpolation between the k-points): 51 s on 16 vCPUs (Intel Xeon).", "Our DFT code, r²SCAN+rVV10 single point with independent-particle optics (12 atoms, 100 k-points, 1 k-point for the optics, 30 empty bands): 27 s on 16 vCPUs (Intel Xeon).", "Together these used 87 vCPU-minutes."]}}